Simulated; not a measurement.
{"formula": "Nb2Co3B2", "space_group": "C2/m", "property": "magnetic moments under pressure", "method": {"name": "r²SCAN, from cells of slightly less and more volume with the shape and atoms relaxed, at 0 K", "program": "dft", "known_error": "In our tests of r²SCAN on three strongly magnetic metals, the net moment's fall with pressure was within 12% of the measured one in two of them, but three times too small in YFe₂, and in 29 crystals whose d ln m/d ln V was 1 or more, another meta-GGA found no magnetic order in half, and typically differed by a factor of two in the rest."}, "notes": ["The remaining notes are on the crystal's structure and ground state.", "r²SCAN puts the magnetic metals Cr, Fe and Co too low in energy beside many of their compounds, so one that has been made can seem unstable, most of all where that element is among its competing phases.", "r²SCAN can give a metal moments that are too large, or that the real one lacks, and can choose the wrong order."], "structure": {"cell": {"a": 8.649, "b": 3.119, "c": 6.219, "beta": 114.63}, "sites": [["Nb", "4i", 0.3591, 0, 0.2127], ["Co", "2a", 0, 0, 0], ["Co", "4i", 0.1286, 0, 0.4346], ["B", "4i", 0.3518, 0, 0.7912]], "relaxed_in": "r²SCAN", "starting_structure": "a calculated one from the Open Quantum Materials Database"}, "values": {"log_moment_slope_with_log_volume": 2.61, "hydrostatic_bulk_modulus_GPa": 246}, "ground_state": {"method": "r²SCAN", "program": "dft", "energy_above_hull_meV_per_atom": 68, "magnetic_order": "antiferromagnetic"}, "notes_on_the_results": {"notes": ["With 2% less and more volume (steps of 0.02 in ln V), and the shape and atoms relaxed, in the same magnetic order, the pressure changes by +5.11 and −4.71 GPa, which is a bulk modulus of 246 GPa. Each 1% of volume changes a by 0.32%, b by 0.31% and c by 0.38%, and the angles too.", "The integral of the spin density's size, which is 0.45 μB per atom, changes by −5.45% when squeezed and by +4.99% when stretched, so d ln m/d ln V is 2.61."]}, "run_times": {"this_property": ["r²SCAN relaxation in a fixed cell, 7 runs (14 atoms, 750 k-points, spin-polarised): from 31 s (2 steps) to 2.1 min (3 steps) on 16 vCPUs, summing to 7.8 min."]}}